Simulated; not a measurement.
{"molecule": "Zn(SiMe3)", "what": "The cross section and rate for the ionisation of (trimethylsilyl)zinc by electrons, with its polarisability, in the gas", "formula": "C3H9SiZn", "ligands": {"SiMe3": "trimethylsilyl"}, "about": "Each species is calculated as one molecule in vacuum, in its lowest form found. Molecules are chosen to fill series, and some have never been made.", "series": ["The ions of M(SiMe3), in the gas", "The ions of ZnX, in the gas"], "method": {"structure": "The lowest form found of the neutral, a doublet, from starts that the learned potential OrbMol-v2 proposed. It was relaxed in ωB97X-D3(BJ), in PySCF.", "cross_section": "The binary-encounter-Bethe (BEB) model of Kim and Rudd (Phys. Rev. A 50, 3954), a formula with no fitted constant, on the binding and kinetic energies of Hartree–Fock orbitals from PySCF 2.15.1. Those are in def2-TZVP. The level with the largest share (98%) of the orbital that ωB97X-D3(BJ)'s ion lacks is moved to ωB97M-V's vertical ionisation energy, as is any that lies above that, and the others keep Hartree–Fock's energies, which are often too deep. The rates depend strongly on those levels, so they're rougher than the peak. It's the total over all the ions that a collision gives, but leaves out excitation followed by autoionisation. Orbitals of like energies are listed together. Atoms beyond Ne have that basis uncontracted, and SBKJC core potentials, after Huo and Kim (Chem. Phys. Lett. 319, 576). Ionisation from those cores is left out.", "on_G₀W₀'s_levels": "The same sum, on ωB97X-D3(BJ)'s orbitals in that basis, with their binding energies from PySCF's G₀W₀ (density-fitted, by analytic continuation), and with no level moved. Each estimates a band of the photoelectron spectrum, without spin–orbit coupling, though beyond about 20 eV a real band often breaks up into satellites. Levels that DFT puts deeper than 40 eV only keep DFT's energies, and are marked so. A level's make-up is Löwdin's, in the free atoms' orbitals. Each spin has levels of its own, which only roughly stand for the ion's multiplets.", "dipole_and_polarisability": "ωB97M-V without its VV10 term, in PySCF, with all electrons in x2c-TZVPPall and diffuse functions. The polarisability is the electronic part alone, from the dipole in small static fields."}, "checks_against_measurements": ["On 13 measured peak cross sections of main-group molecules (etchants, CO2 and halides of Si, Ga, Ge and Sn), BEB on Hartree–Fock's levels is off by a mean of 1.54 Å² (20.6%), and it misses the limits that were set beforehand (20% in values, 50% in their differences, and 85% of those with the right sign). Its mean signed error is -9.8%, and its largest is 3.71 Å². Its differences between related molecules are 38% off, and 10 of the 11 that are clearly not zero have the right sign. On those 13, BEB on G₀W₀'s levels is off by 22.7%, and misses the limits too. On 7 more (alcohols, oxides of nitrogen and C2H2), which are too few to judge, the two are off by 12.5% and 20.6%, or 16.1% and 19.5% with a rough value for SiMe4.", "The rates, and the cross sections away from the peak, aren't checked.", "On 240 measured photoelectron bands up to 20 eV, of 50 small closed-shell molecules with no metal (matched in order), G₀W₀ is off by a mean of 0.24 eV (1.6%) and at most 1.0 eV, which passes the limit of 3% that was set beforehand. On 58 measured first bands of closed shells, many with heavy atoms, G₀W₀ is off by a mean of 0.15 eV (1.3%) and at most 0.5 eV, which passes the limit of 3% that was set beforehand. Radicals' aren't checked.", "On 16 measured polarisabilities (of hydrides, halides, three metallocenes and OsO4), ωB97M-V is off by a mean of 0.31 Å³ (3.6%), which passes the limit of 6% that was set beforehand, as do its trends. It had no case like this one, so this counts as unchecked."], "vertical_ionisation_energy_eV": {"ωB97M-V": 6.2, "PBE0-D3(BJ)": 6.26, "r²SCAN-D4": 6.37, "B2GP-PLYP-D3(BJ)": 6.21, "CCSD(T)": 6.27}, "Hartree–Fock_orbitals_[binding_eV,kinetic_eV,electrons]": [[6.6, 15.6, 1, "moved to the ionisation energy"], [8.9, 16.7, 1], [10.4, 18.4, 1], [11.7, 28.3, 4], [14.5, 26.2, 4], [14.6, 25.7, 2], [15.2, 23.8, 5], [15.5, 22.8, 1], [16.6, 21.2, 1], [17.1, 23.0, 1], [21.1, 300.7, 10], [25.0, 33.0, 4], [26.2, 28.5, 2], [105.8, 151.1, 6], [158.0, 79.2, 2], [304.8, 435.9, 6]], "BEB_cross_section_Å²": {"8 eV": 0.58, "10 eV": 1.27, "12 eV": 2.13, "15 eV": 3.77, "20 eV": 7.36, "30 eV": 12.1, "50 eV": 15.5, "70 eV": 16.0, "100 eV": 15.2, "200 eV": 11.9, "500 eV": 7.05, "1000 eV": 4.35}, "its_peak": {"eV": 66, "Å²": 16.0}, "BEB_rate_coefficient_for_Maxwellian_electrons_m³_per_s": {"kT = 2 eV": {"value": 1.6e-15, "with_the_methods'_highest_and_lowest_ionisation_energies": [1.4e-15, 1.6e-15]}, "kT = 3 eV": {"value": 7.2e-15, "with_the_methods'_highest_and_lowest_ionisation_energies": [6.8e-15, 7.2e-15]}, "kT = 5 eV": {"value": 3.2e-14, "with_the_methods'_highest_and_lowest_ionisation_energies": [3.1e-14, 3.2e-14]}, "kT = 10 eV": {"value": 1.3e-13, "with_the_methods'_highest_and_lowest_ionisation_energies": [1.3e-13, 1.3e-13]}}, "on_G₀W₀'s_levels": {"G₀W₀_levels_[binding_eV,kinetic_eV,electrons,make-up]": [[6.4, 18.7, 1, "36% Zn 4s, 30% Si 3p"], [9.2, 18.4, 1, "53% Zn 4s, 28% Si 3p"], [10.0, 20.5, 1, "55% Zn 4s, 25% Si 3p"], [10.9, 29.2, 4, "68% C 2p"], [13.7, 26.9, 6, "59% C 2p, 39% H 1s"], [14.4, 25.1, 6, "58% C 2p, 33% H 1s"], [15.2, 94.6, 1, "43% C 2p, 25% Zn 3d"], [15.5, 131.8, 1, "38% Zn 3d, 34% C 2p"], [16.2, 181.5, 1, "60% Zn 3d"], [16.2, 222.8, 1, "73% Zn 3d"], [16.3, 302.9, 8, "100% Zn 3d"], [22.0, 33.9, 4, "52% C 2s, 38% H 1s"], [22.9, 28.5, 2, "49% C 2s, 33% H 1s"], [89.8, 150.5, 6, "100% Zn 3p", "DFT's"], [137.1, 78.8, 2, "100% Zn 3s", "DFT's"], [278.9, 435.5, 6, "99% C 1s", "DFT's"]], "BEB_cross_section_Å²": {"8 eV": 0.449, "10 eV": 1.03, "12 eV": 2.05, "15 eV": 4.0, "20 eV": 7.97, "30 eV": 13.1, "50 eV": 16.7, "70 eV": 17.2, "100 eV": 16.5, "200 eV": 13.0, "500 eV": 7.83, "1000 eV": 4.85}, "its_peak": {"eV": 66, "Å²": 17.2}, "BEB_rate_coefficient_for_Maxwellian_electrons_m³_per_s": {"kT = 2 eV": 1.4e-15, "kT = 3 eV": 7e-15, "kT = 5 eV": 3.3e-14, "kT = 10 eV": 1.4e-13}, "agreement": "Its first level, at 6.36 eV, is 3% above ωB97M-V's vertical ionisation energy. Its peak is 8% above that on Hartree–Fock's levels, and its rate at kT = 3 eV is 4% below theirs."}, "in_ωB97M-V": {"dipole_moment_D": 1.02, "mean_polarisability_Å³": 17.2}, "atoms_in_ωB97X-D3(BJ)_Å": "Zn 0.000 0.000 0.000; C 2.331 2.528 -1.146; Si 2.197 0.653 -1.053; C 3.624 -0.013 -0.022; C 2.315 -0.056 -2.792; H 3.291 2.823 -1.604; H 2.281 2.984 -0.144; H 1.520 2.959 -1.754; H 3.591 -1.112 0.047; H 3.601 0.390 1.003; H 4.590 0.269 -0.475; H 2.254 -1.156 -2.783; H 3.275 0.225 -3.259; H 1.504 0.320 -3.436", "run_times": ["ωB97X-D3(BJ) relaxations of a neutral species, with its vibrations, and its single points in four functionals and with spin–orbit coupling, and its ions at that structure, its Hartree–Fock orbitals and its dipole in small fields, in PySCF (14 atoms): 380 s on 8 vCPUs (Intel Xeon).", "ωB97X-D3(BJ) single points of a neutral and its cation, with the neutral's Hartree–Fock orbitals and G0W0 levels, in PySCF (14 atoms): 211 s on 4 vCPUs (AMD EPYC)."]}